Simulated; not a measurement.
{"formula": "Cu4AgAu", "space_group": "F-43m", "property": "orbital make-up of the electronic states", "method": {"name": "r²SCAN, with Löwdin's projections of the states", "program": "our DFT code", "known_error": "In our tests on 61 crystals, our DFT code and VASP agreed within 0.05 eV on a centre and 1 point on a share nine times in ten, but another choice of orbitals often changes a share by 10 to 60% of itself, and typically moves a centre by 0.1 eV, or by 0.3 for an early metal's d and 0.7 for a metal's p."}, "notes": ["Our DFT code projects the states on free atoms' orbitals, made orthogonal by Löwdin's method, and our own script averages over energy, so counts and shares are approximate.", "A shell's centre is the mean energy of the middle 80% of its filled states, over all its element's atoms, and its marks are the means around their 10% and 90% points. Its count includes its share of the bonds, so a formally empty shell has one too.", "Energies are from the Fermi level, and states are counted down to −12 eV. A shell may have gaps between its marks, so its centre is a mean and needn't be a level. Weight in a distant band can pull a mark far out, and the centre too.", "Densities of states are of both spins, and are converged to about 5%, except beside narrow peaks and in dips. Those at the Fermi level are averaged over about 0.1 eV, so beside a steep edge they take in its tail.", "These states are calculated without spin–orbit coupling, which would split Au 5d."], "caution": "Some of these results are doubtful; see the notes after them.", "structure": {"cell": {"a": 6.867}, "sites": [["Cu", "16e", 0.625, 0.625, 0.625], ["Ag", "4a", 0, 0, 0], ["Au", "4c", 0.25, 0.25, 0.25]], "relaxed_in": "r²SCAN", "starting_structure": "a calculated one from the Alexandria database"}, "values": {"filled_shells": {"Cu 3d": {"electrons_per_atom": 9.8, "centre_eV": -2.81, "lower_mark_eV": -4.5, "upper_mark_eV": -1.7}, "Ag 4d": {"electrons_per_atom": 9.9, "centre_eV": -4.79, "lower_mark_eV": -6.0, "upper_mark_eV": -2.9}, "Au 5d": {"electrons_per_atom": 9.8, "centre_eV": -4.57, "lower_mark_eV": -6.0, "upper_mark_eV": -2.3}}, "states_at_the_fermi_level_per_eV_per_atom": 0.3, "mean_states_per_eV_per_atom_in_ranges_from_the_fermi_level": {"−1.5 to 0 eV": 0.41, "−0.3 to 0 eV": 0.3, "0 to 0.3 eV": 0.32, "0 to 1.5 eV": 0.27}, "shares_at_the_fermi_level_percent": {"Cu 3d": 25, "Au 5d": 5, "Ag 4d": 3, "the rest": 68}, "states_at_the_fermi_level_per_eV_per_atom_of_its_element": {"Cu 3d": 0.11, "Ag 4d": 0.048, "Au 5d": 0.085}}, "ground_state": {"method": "r²SCAN", "program": "our DFT code", "energy_above_hull_meV_per_atom": 64, "magnetic_order": "none"}, "notes_on_the_results": {"notes": ["Within 1.5 eV of the Fermi level the density of states, per eV and atom and averaged over about 0.1 eV, is highest (1.07) at the lower end of that range. Within 1.5 eV of the Fermi level it is lowest (0.20) at +0.60 eV.", "The rest of the states lies in shells that aren't named, such as most elements' outer s, or in no orbital, as between the atoms. At the Fermi level it is so large that the named shells are a poor description. Most metals' empty p shells aren't projected on, so their neighbours' counts and shares take in part of that weight."]}, "run_times": {"this_property": ["Our DFT code, r²SCAN single point with density of states (6 atoms, 9×9×9 k-mesh, 17×17×17 k-mesh for the density of states): 20 s on 4 vCPUs (AMD EPYC)."]}}